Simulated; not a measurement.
{"formula": "ZnSiN2", "space_group": "Pna2_1", "property": "surface energy and band edges", "of": {"face": "(1 0 0)", "termination": "N, with ZnSi at 0.15 Å, N at 0.27 Å and N at 0.85 Å beneath it as cut"}, "method": {"name": "r²SCAN on a slab, with HSE06 for the band edges that are marked so", "program": "dft", "known_error": "In our tests on ten faces, ionisation energies were on average 0.4 eV off in HSE06 and 0.8 in r²SCAN, and up to 1.1 and 1.7 too low (MgO), and seven faces' affinities 0.3 and 0.4 eV off on average, and up to 0.9 and 1.2; the surface energy is untested."}, "notes": ["The band edges are the crystal's own, and leave out the face's states in the gap.", "The cut breaks 6.4 Si–N (1.75 Å) and 6.4 Zn–N (2.05 Å) bonds per nm², for the two new faces together.", "The slab is bare and stoichiometric. A learned potential (PET-OMat) chose its cut and starting positions, from which r²SCAN relaxed it, with its middle held. A reconstruction may have been missed.", "The remaining notes are on the crystal's structure and ground state.", "The gap in r²SCAN is typically 20 to 30% too narrow, by our tests."], "caution": "Some of these results are doubtful; see the notes after them.", "values": {"surface_energy_J_per_m2": 2.15, "ionisation_energy_eV": 6.41, "electron_affinity_eV": 2.54, "ionisation_energy_hse06_eV": 6.96, "electron_affinity_hse06_eV": 2.1, "gap_at_face_eV": 2.5, "filled_surface_states_above_valence_top_eV": 0.79, "empty_surface_states_below_conduction_bottom_eV": 0.59, "tensile_surface_stress_averaged_over_directions_N_per_m": -1.3, "outer_atoms_move_out_from_slab_middle_A": {"N": -0.02}}, "structure": {"cell": {"a": 5.235, "b": 6.254, "c": 5.022}, "sites": [["Zn", "4a", 0.0837, 0.1245, 0], ["Si", "4a", 0.0727, 0.6251, 0.0009], ["N", "4a", 0.0555, 0.5988, 0.3468], ["N", "4a", 0.1077, 0.1519, 0.4055]], "relaxed_in": "r²SCAN", "starting_structure": "a calculated one from the Materials Project", "slab": {"atoms": 48, "thickness_A": 15.7, "surface_cell": {"a": 5.02, "b": 6.25, "gamma": 90.0}}}, "ground_state": {"method": "r²SCAN", "program": "dft", "energy_above_hull_meV_per_atom": 0, "magnetic_order": "none"}, "notes_on_the_results": {"notes": ["Those states suggest that broken Si–N bonds are left dangling, and a face that rebonds can have a far lower energy and other band edges."]}, "run_times": {"this_property": ["The learned potential PET-OMat, first guess at the structure, which DFT may not use (16 atoms): 7 s on 4 vCPUs (Intel Xeon).", "The learned potential PET-OMat, screening and relaxations of candidate slabs, 3 runs (at most 128 atoms): from 1.7 min (1 face) to 12 min (14 faces) on 16 vCPUs (AMD EPYC), summing to 16 min.", "r²SCAN relaxation in a fixed cell, 8 runs (cell with vacuum): from 32 s (32 atoms, 12 k-points, 4 steps) to 3.9 min (48 atoms, 8 k-points, 5 steps) on 16 vCPUs, summing to 11 min.", "r²SCAN single point, 11 runs: from 13 s (16 atoms, 4×4×4 k-mesh) to 62 s (32 atoms, 16 k-points, cell with vacuum) on 4 vCPUs (Intel Xeon), summing to 6.3 min.", "r²SCAN single point, 10 runs: from 16 s (48 atoms, 16 k-points, cell with vacuum) to 9.2 min (80 atoms, 77 k-points, cell with vacuum) on 16 vCPUs, summing to 18 min.", "r²SCAN single point (160 atoms, 42 k-points, cell with vacuum): 17 min on 32 vCPUs (Intel Xeon).", "r²SCAN single point with band energies, 4 runs (cell with vacuum): from 44 s (48 atoms, 16 k-points, bands at 28 k-points) to 3.5 min (80 atoms, 12 k-points, bands at 22 k-points) on 16 vCPUs (AMD EPYC), summing to 7.3 min.", "r²SCAN single point with band energies, 2 runs (16 atoms, bands at 1 k-point): 10 s (36 k-points) and 12 s (54 k-points) on 4 vCPUs (Intel Xeon).", "HSE06 single point with band energies (16 atoms, 36 k-points, bands at 4 k-points): 45 s on 16 vCPUs (Intel Xeon).", "HSE06 single point, 4 runs (cell with vacuum): from 69 s (32 atoms, 6 k-points) to 4.2 min (32 atoms, 9 k-points) on 16 vCPUs, summing to 11 min.", "Together these used 26 vCPU-hours.", "These runs were for 6 cuts of its faces together."]}}